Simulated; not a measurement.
{"formula": "BaGdI4", "space_group": "C2/c", "property": "magnetic ground state among collinear orders", "method": {"name": "r²SCAN+rVV10", "program": "dft", "known_error": "On compounds whose moments are Gd's in our tests, it told rightly whether a magnet has a net moment or is an antiferromagnet in 74 of 88, and gave a net moment to 14 of the 68 antiferromagnets. Its competing phases and elements may have used any of our builds. Put on one zero, their energies agreed within 0.13 meV per atom in nine of ten, but about one magnetic run in fifty ended in another state."}, "notes": ["The moments are spins alone, and a site's is that within a sphere whose radius is about 0.4 of its atom's shortest bond.", "The values with spin–orbit coupling rest on a further run, with no atom moved and the spins started along c. All the others leave it out.", "The ground state's band edges weren't searched for again with spin–orbit coupling, so its gap with that may be too wide. The ground state's two gaps alone don't show whether spin–orbit coupling has inverted the bands.", "With spin–orbit coupling a gap in r²SCAN+rVV10 is usually too narrow, unless the bands are inverted, so it needn't be nearer the real one than the gap without."], "caution": "Some of these results are doubtful; see the notes after them.", "structure": {"cell": {"a": 10.181, "b": 14.952, "c": 7.169, "beta": 121.02}, "sites": [["Ba", "4e", 0, 0.1345, 0.25], ["Gd", "4e", 0, 0.4981, 0.25], ["I", "8f", 0.1145, 0.3274, 0.5871], ["I", "8f", 0.2087, 0.065, 0.7906]], "relaxed_in": "r²SCAN+rVV10", "starting_structure": "a calculated one from the Alexandria database"}, "values": {"magnetic_order": "antiferromagnetic", "kind_of_order_is_decided_in_this_method": true, "net_moment_μB_per_formula_unit": 0.0, "site_moments_μB": {"Gd": [7.17, -7.17]}, "with_spin_orbit": {"sizes_of_spin_moments_μB": {"Gd": 7.16}}, "without_it_on_the_same_k_points": {"sizes_of_spin_moments_μB": {"Gd": 7.17}}, "list_of_orders": [{"order": "the ground state's order (spins opposed in all of the Gd–Gd pairs at 3.58 Å and half at 8.66 Å)", "energy_meV_per_magnetic_atom": -112}, {"order": "spins opposed in all of the Gd–Gd pairs at 3.58 Å and all at 8.66 Å", "energy_meV_per_magnetic_atom": -90}, {"order": "spins opposed in all of the Gd–Gd pairs at 3.58 Å and none at 8.66 Å", "energy_meV_per_magnetic_atom": -90}, {"order": "spins opposed in half of the Gd–Gd pairs at 3.58 Å and half at 8.66 Å", "energy_meV_per_magnetic_atom": -15.1}, {"order": "parallel spins", "energy_meV_per_magnetic_atom": 0}]}, "ground_state": {"method": "r²SCAN+rVV10", "program": "dft", "energy_above_hull_meV_per_atom": 57}, "notes_on_the_results": {"notes": ["By their coarse meshes of k-points, the list's energies can be several meV off.", "Spins are opposed in all of the Gd–Gd pairs at 3.59 Å. The spins form alternating (1 1 −2) layers, 3.4 Å apart.", "This is the lowest state found from nine collinear starts. The list's distances and energies, per Gd, are from rougher runs with fewer k-points, on the structure relaxed from parallel spins. With the two compared states relaxed and with the full k-points, this state lies 102 meV per Gd below parallel spins. The list leaves out further states, from −9.1 up. In the list, the states at −15.1 and 0 are metals.", "In r²SCAN+rVV10, a gap as narrow as this crystal's is often half the real one, or less."]}}